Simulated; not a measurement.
{"formula": "C9H14Br2N4", "space_group": "P2_1/m", "property": "spin–orbit splittings at the band edges", "method": {"name": "r²SCAN with spin–orbit coupling", "program": "dft", "known_error": "In our tests on 11 semiconductors with no atom heavier than tellurium, r²SCAN's split-off energies were typically 5% under the measured ones (in Carrier and Wei, arXiv:cond-mat/0403409), while its gaps are usually too narrow, and its spin splittings have had only one test against measurement (Sakano et al., arXiv:1205.3005)."}, "notes": ["The bands, and so the gap, were made self-consistent with spin–orbit coupling, with no atom moved.", "The crystal has an inversion, which with time reversal keeps every level twofold, so no band's spins are split.", "The remaining notes are on the crystal's structure and ground state.", "In a crystal of molecules, the gap in r²SCAN+rVV10 was typically 35 to 45% narrower than by G₀W₀ in our tests."], "values": {"r²SCAN_gap_without_the_coupling_eV": 3.43, "r²SCAN_gap_with_the_coupling_eV": 3.35, "valence_top_at": "Γ", "conduction_bottom_at": "Γ", "valence_spin_splitting_meV": 0, "valence_spin_splitting_coefficient_α_eV_Å": 0, "conduction_spin_splitting_meV": 0, "conduction_spin_splitting_coefficient_α_eV_Å": 0}, "structure": {"cell": {"a": 4.583, "b": 11.171, "c": 11.652, "beta": 94.57}, "sites": [["C", "2e", 0.1581, 0.25, 0.1645], ["C", "4f", 0.335, 0.504, 0.8333], ["C", "4f", 0.3307, 0.0847, 0.6351], ["C", "4f", 0.3644, 0.083, 0.2846], ["C", "4f", 0.4759, 0.5965, 0.8897], ["H", "2e", -0.0124, 0.25, 0.2247], ["H", "2e", 0.0663, 0.25, 0.0748], ["H", "4f", 0.1761, 0.0603, 0.8592], ["H", "4f", 0.1803, 0.1468, 0.6714], ["H", "4f", 0.2144, 0.0326, 0.5667], ["H", "4f", 0.2471, 0.1042, 0.3589], ["H", "4f", 0.4563, 0.6334, 0.9746], ["H", "4f", 0.4885, 0.6337, 0.3983], ["N", "4f", 0.3356, 0.1435, 0.1851], ["N", "4f", 0.4392, 0.0027, 0.726], ["Br", "2e", 0.8393, 0.25, 0.8646], ["Br", "2e", 0.8461, 0.25, 0.4376]], "relaxed_in": "r²SCAN+rVV10", "starting_structure": "a measured one from the Crystallography Open Database"}, "ground_state": {"method": "r²SCAN+rVV10", "program": "dft", "energy_above_hull_meV_per_atom": 217, "magnetic_order": "none"}, "notes_on_the_results": {"notes": ["Without the coupling, neither edge is a threefold level that lies clear of the other bands, so no split-off energy is given.", "The remaining notes are on the crystal's structure and ground state.", "Its volume ends 7% smaller than in the measured structure from which it began. The calculation leaves out thermal and zero-point expansion."]}, "run_times": {"this_property": ["r²SCAN single point, 2 runs (58 atoms): 6 s (20 k-points) and 12 s (72 k-points) on 16 vCPUs (AMD EPYC).", "r²SCAN single point with band energies, 2 runs (58 atoms, 20 k-points): 11 s (bands at 16 k-points) and 20 s (bands at 68 k-points) on 16 vCPUs (AMD EPYC).", "r²SCAN+SOC single point with band energies (58 atoms, 20 k-points, with a search for the band edges over many further k-points): 23 s on 16 vCPUs (AMD EPYC).", "Together these used 19 vCPU-minutes."]}}